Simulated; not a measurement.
{"formula": "CeRu2Ge2", "space_group": "I4/mmm", "property": "Mössbauer parameters", "of": {"nucleus": "99Ru"}, "method": {"name": "r²SCAN", "program": "dft", "known_error": "In our tests its isomer shifts missed 11 measured ones by 0.06 mm/s on average, of a range of 1.9."}, "notes": ["The parameters are for atoms at rest. Velocities are for the γ ray of 89.4 keV. The coupling is eQVzz, for the excited level's tabulated quadrupole moment Q of +231 mb (Stone, IAEA, INDC(NDS)-0833, 2021).", "The hyperfine field rests on the calculated magnetic order, leaves out its orbital and dipolar parts, which can be as large, and isn't given as a value. In our tests on two oxides, with parallel spins, it was 0.9 and 2.9 times the measured one.", "The isomer shift is against Ru metal, from the density at the nucleus by a straight line that is fitted to the measured shifts of 11 sites. Four of those are complex ions, which we calculated in salts of our own choice. We haven't compared this nucleus's calculated couplings with measured ones.", "Spin–orbit coupling is left out, which can move the gradients at and beside Ce. In our tests it moved some heavy elements' by next to nothing, and Bi's in Bi₂Se₃ by over half.", "The gradients are those of the magnetic state, whose order, uneven filling of the orbitals or slight distortion can give a site a gradient or an asymmetry that the structure's symmetry forbids.", "The remaining notes are on the crystal's structure and ground state.", "r²SCAN leaves the 4f electron of trivalent Ce at the Fermi level, which can make an insulator a metal. A partly filled 4f shell has several states in r²SCAN, and a calculation can end in one that is up to 0.1 eV per atom above the lowest.", "r²SCAN can give a metal moments that are too large, or that the real one lacks, and can choose the wrong order."], "structure": {"cell": {"a": 4.283, "c": 9.952}, "sites": [["Ce", "2a", 0, 0, 0], ["Ru", "4d", 0, 0.5, 0.25], ["Ge", "4e", 0, 0, 0.3662]], "relaxed_in": "r²SCAN", "starting_structure": "a calculated one from the Materials Project"}, "values": {"sites": {"Ru": {"isomer_shift_mm_per_s": -0.44, "quadrupole_coupling_mm_per_s": 0.25, "Vzz_1e21_V_per_m2": 3.24, "asymmetry": 0, "Vzz_axis": "along c", "contact_hyperfine_field_T": null}}}, "ground_state": {"method": "r²SCAN", "program": "dft", "energy_above_hull_meV_per_atom": 0, "magnetic_order": "ferromagnetic"}, "notes_on_the_results": {"notes": ["At Ru the calculation gives a contact hyperfine field of +0.7 T, counted as positive along the crystal's net spin moment.", "By Löwdin's projections, Ru's d orbitals hold 7.48 electrons, and dxy + dx²−y² − (dxz + dyz)/2 − dz² is −0.18, with z along the axis of Vzz. These counts move charge from anions to cations, so they compare only between sites with like neighbours, and to about 0.03 electron. A positive imbalance makes Vzz more positive, but uneven p orbitals, which aren't counted, often outweigh it."]}, "run_times": {"this_property": ["r²SCAN single point with electric field gradients (5 atoms, 4,500 k-points, spin-polarised): 87 s on 16 vCPUs (Intel Xeon).", "r²SCAN single point with electric field gradients (5 atoms, 2,025 k-points, spin-polarised): 84 s on 4 vCPUs (Intel Xeon).", "r²SCAN single point (5 atoms, 1,024 k-points, spin-polarised): 4.3 min on 4 vCPUs (Intel Xeon).", "Together these used 46 vCPU-minutes."]}}